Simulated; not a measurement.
{"formula": "RhSbS4", "space_group": "C2/m", "property": "orbital make-up of the electronic states", "method": {"name": "r²SCAN+rVV10, with Löwdin's projections of the states", "program": "our DFT code", "known_error": "In our tests on 61 crystals, our DFT code and VASP agreed within 0.05 eV on a centre and 1 point on a share nine times in ten, but another choice of orbitals often changes a share by 10 to 60% of itself, and typically moves a centre by 0.1 eV, or by 0.3 for an early metal's d and 0.7 for a metal's p."}, "notes": ["Our DFT code projects the states on free atoms' orbitals, made orthogonal by Löwdin's method, and our own script averages over energy, so counts and shares are approximate.", "A shell's centre is the mean energy of the middle 80% of its filled states, over all its element's atoms, and its marks are the means around their 10% and 90% points. Its count includes its share of the bonds, so a formally empty shell has one too.", "Energies are from the valence-band top, and states are counted down to −12 eV, or −17 for Sb 5s, Sb 5p and S 3p. A shell may have gaps between its marks, so its centre is a mean and needn't be a level. Weight in a distant band can pull a mark far out, and the centre too.", "The shares of the highest filled and the lowest empty state are means over any states that are degenerate with them. Those within 0.3 eV can differ, since a flatter band nearby can outweigh that state.", "The rest of the states lies in shells that aren't named, such as most elements' outer s, or in no orbital, as between the atoms. Most metals' empty p shells aren't projected on, so their neighbours' counts and shares take in part of that weight.", "These states are calculated without spin–orbit coupling, which would split Sb 5p.", "The remaining notes are on the crystal's structure and ground state.", "The gap in r²SCAN+rVV10 is typically 20 to 30% too narrow, by our tests."], "structure": {"cell": {"a": 11.545, "b": 3.573, "c": 6.148, "beta": 100.78}, "sites": [["Rh", "2a", 0, 0, 0], ["Sb", "2d", 0, 0.5, 0.5], ["S", "4i", 0.1236, 0, 0.3546], ["S", "4i", 0.3873, 0, 0.1127]], "relaxed_in": "r²SCAN+rVV10", "starting_structure": "a calculated one from the Alexandria database"}, "values": {"filled_shells": {"Rh 4d": {"electrons_per_atom": 7.8, "centre_eV": -2.48, "lower_mark_eV": -4.9, "upper_mark_eV": -0.6}, "Sb 5s": {"electrons_per_atom": 1.5, "centre_eV": -10.02, "lower_mark_eV": -14.9, "upper_mark_eV": -4.7}, "Sb 5p": {"electrons_per_atom": 2.4, "centre_eV": null, "lower_mark_eV": null, "upper_mark_eV": -2.0}, "S 3p": {"electrons_per_atom": 4.4, "centre_eV": -2.88, "lower_mark_eV": -5.8, "upper_mark_eV": -0.6}}, "shares_within_0.3_eV_of_the_valence_band_top_percent": {"S 3p": 68, "Rh 4d": 29, "Sb 5p": 1, "the rest": 2}, "shares_within_0.3_eV_of_the_conduction_band_bottom_percent": {"S 3p": 58, "Sb 5s": 18, "Rh 4d": 17, "Sb 5p": 2, "the rest": 4}, "shares_of_the_highest_filled_state_percent": {"S 3p": 96, "Rh 4d": 2, "the rest": 1}, "shares_of_the_lowest_empty_state_percent": {"S 3p": 56, "Rh 4d": 23, "Sb 5s": 17, "the rest": 5}}, "ground_state": {"method": "r²SCAN+rVV10", "program": "our DFT code", "energy_above_hull_meV_per_atom": 0, "magnetic_order": "none"}, "notes_on_the_results": {"notes": ["Part of Sb 5p lies far down, among the s bands, which pull its lower mark down to −13.4 eV, and can pull its centre too, which comes out at −6.38 eV, so neither is given as a value."]}, "run_times": {"this_property": ["Our DFT code, r²SCAN+rVV10 single point with density of states (6 atoms, 256 k-points, 2,304-point k-mesh for the density of states): 14 s on 16 vCPUs (AMD EPYC)."]}}